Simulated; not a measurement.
{"film": "amorphous In–Zn oxide (In:Zn = 5:1)", "defect": "one added H", "method": "Plane-wave PAW DFT in VASP 6.6.1, with the potentials In_d, Ga_d_GW, Zn, O and H, at 450 eV, in a periodic amorphous cell of about 72 metal atoms, made self-consistent at the one k-point (¼, ¼, ¼). Each run begins with a rough one in PBEsol, which in a charged cell gives a BRMIX warning, as it starts from neutral atoms. Every run is a single point at a structure that r²SCAN relaxed in our DFT code, in a cell that a learned potential had quenched. A defect's structure is a minimum from a search about one site. It needn't be the lowest there, nor its charge the stable one. The cell has one defect for about 100 O, and a uniform background cancels any charge. Its O are matched to the perfect film's by the least movement, which also names any vacant site, and a distance from the defect is from the nearest of that site and its H. r²SCAN and LAK are meta-GGAs, and HSE06 is a screened hybrid. A quadrupole coupling, as NMR sees it, is C_Q = eQV_zz/h, where V_zz is the largest principal value in size of the electric field gradient at the nucleus, with the atoms at rest and no spin. η is that tensor's asymmetry, from 0 to 1, and near 1 the sign of C_Q means little. Q is 2.85783 for ²H, −25.58 for ¹⁷O, 772 for ¹¹⁵In, 107 for ⁷¹Ga and 122 for ⁶⁷Zn, in mb (Pyykkö, Mol. Phys. 116, 1328, 2018), the last good to 8%. The cores are frozen, so their polarisation is left out. The atoms described are any H, any hydroxyl's O, the nearest metal to any H on metal and, where electrons are trapped, the nearby metal or pair of metals whose spheres gain most s electrons in r²SCAN. Beside an H, those must also match the metals that hold the electrons in our DFT code. If that leaves no O or no metal, the most changed one is added, which is that within 4 Å whose 1s level the defect moves most, up or down. In, Ga and Zn count as bonded to O within 2.65, 2.35 and 2.5 Å, and to H within 2.45, 2.2 and 2.25, and H to O within 1.3.", "film's_making": "The film is modelled by 7 cubic, periodic and stoichiometric cells of 174 atoms, with no surface and no hydrogen of their own. A learned potential cooled each from a melt, at 30 K/ps from 1,900 to 700 K, at no pressure. Most compositions were cooled more slowly, but those like this one then tend to crystallise. 1 more of this film's cells was dropped for beginning to crystallise. r²SCAN relaxed the cells to zero pressure, though a cube keeps a shear stress of about 1 GPa, and aged them: it put a vacancy (neutral, and +2) or a proton at each O, or a hydride beside each metal atom, relaxed, undid that and relaxed again, and kept any form that was over 0.04 eV lower with no O–O or metal–metal bond. A wider search can still find lower ones. A sputtered or ALD film isn't made so, and its structure may differ.", "known_errors": "Against PySCF's r²SCAN with all electrons in 11 small molecules, the gradients at In, Ga and Zn were on average 10 to 12% too small with the usual potentials, and 2 to 4% with semicore ones, which free the next s and p shells. With either they were about 4% too small at O, and 3% too large at H. In four cells of amorphous InGaZnO₄, semicore potentials raised In's by 10%, Ga's by 9% and Zn's by 4%. No value here is corrected for that. In five defects' cells with the usual potentials, a cutoff of 600 eV or four k-points moved an element's in r²SCAN by under 1% on average. No larger cell was tried, and no second code has repeated a film.", "lab_check": "Against seven measured couplings of Zn, Ga and O in crystalline oxides and hydroxides, r²SCAN's median miss was 20%, which misses our bar of 15%, LAK's 20% and HSE06's 18%. r²SCAN's were 20 to 26% too small at three Ga, 43% at the one Zn, and up to 17% too large at three O. With semicore potentials, which we tried afterwards, its median miss was 18%. We found none at In or H, or in a film.", "series": "Quadrupole couplings: added H atoms in amorphous In–Zn oxide (In:Zn = 5:1)", "cell": {"name": "cell 3, site 164", "atoms_with_no_defect": "In60 Zn12 O102", "side_Å": 13.24, "film's_density_g/cm³": 6.63}, "charge": "−1", "hydrogen_is": "a hydroxyl", "atoms_within_4_Å_of_the_defect_or_described_below,_by_their_numbers_in_this_cell,_xyz_in_Å": "H 174: 0.00 0.00 0.00; O 90: 0.22 0.73 -0.66; O 135: -0.44 -0.83 1.20; Zn 67: 1.84 1.04 0.76; In 28: -1.79 1.58 0.16; In 37: -1.00 -2.27 -0.18; In 19: 0.81 -0.32 -2.51; O 148: 2.61 -0.75 0.96; O 140: 0.38 -2.28 -1.75; O 127: -2.51 -1.06 -1.07; In 31: 1.20 -1.89 2.19; O 164: -0.79 3.24 0.81; O 85: 2.35 2.50 -0.43; In 24: -1.63 -0.93 2.96; O 78: 1.66 2.13 2.33; O 151: 2.98 -0.19 -2.01; O 124: 0.51 -3.54 0.85; Zn 60: 0.71 3.67 -0.24; O 77: -0.97 0.04 -3.62; O 163: 0.48 -0.48 3.79; O 74: -2.33 2.54 -1.74; Zn 61: 3.59 -1.54 -0.73; In 27: -3.95 -0.44 0.37", "about_this_form": ["This form is a minimum in r²SCAN, but not in HSE06. Relaxing it in HSE06 in our DFT code led to another structure, with a move of 1.0 Å and a formation energy about 0.6 eV lower. All values here, HSE06's included, are at r²SCAN's structure.", "In r²SCAN this form's highest filled level lies over the conduction edge or within 0.3 eV of it, so in a larger cell the band may take its electrons.", "Its H is bonded as at charge +1, and metals nearby trap the two further electrons. Except in Ga-rich films with no In, such forms nearly always lie over their site's form at +1 in HSE06, even with the Fermi level at the conduction edge.", "The film doesn't go back once this defect is undone, so its changes include a lasting rearrangement."], "nuclei": [{"nucleus": "²H of atom 174", "is": "a hydroxyl's H", "neighbours_(and_how_many_O_each_metal_has)": "nearest O at 1.009 and 1.53 Å; its O has Zn at 2.17 Å (4 O), In at 2.20 Å (5 O), In at 2.34 Å (3 O)", "C_Q_MHz": {"r²SCAN": 0.17, "LAK": 0.166, "HSE06": 0.171}, "η": {"r²SCAN": 0.02, "LAK": 0.02, "HSE06": 0.02}}, {"nucleus": "¹⁷O of atom 90", "is": "a hydroxyl's O", "neighbours_(and_how_many_O_each_metal_has)": "Zn at 2.17 Å (4 O), In at 2.20 Å (5 O), In at 2.34 Å (3 O); H at 1.009 Å", "from_the_defect_Å": 1.01, "in_the_perfect_film": "In at 2.08 Å (6 O), In at 2.09 Å (5 O), Zn at 2.15 Å (5 O), Zn at 2.36 Å (5 O)", "moved_from_there_Å": 0.7, "in_the_perfect_film_in_r²SCAN": {"C_Q_MHz": -2.87, "η": 0.84}, "C_Q_MHz": {"r²SCAN": -3.36, "LAK": -3.68, "HSE06": -3.4}, "η": {"r²SCAN": 0.82, "LAK": 0.72, "HSE06": 0.86}}, {"nucleus": "¹¹⁵In of atom 28", "is": "a metal with a share of the trapped electrons", "neighbours": "O at 2.05, 2.19 and 2.34 Å; nearest metal In at 2.97 Å", "from_the_defect_Å": 2.4, "in_the_perfect_film": "O at 2.08, 2.13, 2.14, 2.14, 2.40 and 2.47 Å; nearest metal Zn at 3.08 Å", "moved_from_there_Å": 0.51, "s_electrons_gained_in_r²SCAN": 0.22, "in_the_perfect_film_in_r²SCAN": {"C_Q_MHz": -187, "η": 0.04}, "C_Q_MHz": {"r²SCAN": -402, "LAK": -414, "HSE06": -431}, "η": {"r²SCAN": 0.49, "LAK": 0.48, "HSE06": 0.47}}], "other_atoms_within_4_Å": {"columns": "the atom (and its neighbours), its distance from the defect in Å, C_Q in MHz in the perfect film in r²SCAN, the same here in r²SCAN, LAK and HSE06, and η here in r²SCAN", "rows": ["O 135 (In3, was In4Zn) 1.53 -2.61 -1.38 -1.32 -1.47 0.42", "Zn 67 (4 O, was 5 O) 2.25 -11.2 27.6 28.3 28.2 0.43", "In 37 (5 O, was 6 O) 2.49 88 141 139 149 0.87", "In 19 (5 O) 2.65 -99 213 209 224 0.16", "O 148 (In2Zn2) 2.88 1.31 1.76 1.69 1.78 0.31", "O 140 (In2Zn2) 2.90 3.07 -3.36 -3.21 -3.56 0.93", "O 127 (In3, was In4) 2.93 3.29 3.07 2.80 3.13 0.47", "In 31 (6 O) 3.13 144 -236 -235 -250 0.13", "O 164 (In2Zn) 3.44 4.54 5.42 5.04 5.62 0.25", "O 85 (In2Zn2) 3.45 3.15 2.45 2.30 2.61 0.56", "In 24 (6 O, was 5 O) 3.50 305 -251 -249 -265 0.81", "O 78 (In2Zn) 3.56 -4.12 5.56 5.07 5.84 0.63", "O 151 (In3Zn) 3.60 -2.33 2.75 2.64 2.86 0.78", "O 124 (In3Zn) 3.67 -1.78 1.34 1.35 1.30 0.85", "Zn 60 (4 O, was 5 O) 3.75 17.0 18.8 19.2 19.4 0.57", "O 77 (In3) 3.75 4.93 5.70 5.34 5.98 0.18", "O 163 (In4) 3.85 1.08 -2.80 -2.63 -2.92 0.71", "O 74 (In4) 3.86 -1.87 1.47 1.45 -1.46 0.99", "Zn 61 (4 O) 3.98 16.5 18.2 18.6 18.5 0.36", "In 27 (5 O, was 6 O) 4.00 118 130 118 130 0.48"]}, "run_times": ["r²SCAN ground state, with core levels and field gradients, in VASP, 2 runs (174 to 175 atoms): 604 to 665 s each on 16 vCPUs (AMD EPYC, Intel Xeon).", "LAK ground state, with core levels and field gradients, in VASP (175 atoms): 1,175 s on 16 vCPUs (Intel Xeon).", "HSE06 ground state, with core levels and field gradients, in VASP (175 atoms): 2,565 s on 16 vCPUs (AMD EPYC)."]}